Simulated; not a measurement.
{"formula": "LiPbP3O9", "space_group": "P-1", "property": "vacancy", "of": {"defect": "P vacancy", "site": ["P", "2i", 0.2664, 0.842, 0.4395], "charge": 0}, "method": {"name": "r²SCAN supercell, relaxed in a fixed cell", "program": "dft", "known_error": "In 25 pure metals the vacancy's energy was 0.3 eV from the measured one on average and up to 1.1 eV off, and five vacancies other than O's in compounds with a gap were 0.2 to 1.1 eV too low; no alloy or metallic compound was checked, and of magnetic compounds only two oxides, whose O vacancies were 0.3 and 0.9 eV too high."}, "notes": ["It is in a supercell of 112 atoms that repeats every 11.6 Å.", "In the compound the chemical potential of P is at most its element's, and wherever it is lower, the vacancy costs less by as much.", "Only the neutral defect was calculated, though in a crystal with a gap a charged one may cost less.", "An element's sites are numbered in the order in which the structure lists them.", "The values leave out spin–orbit coupling.", "The remaining notes are on the crystal's structure and ground state.", "The gap in r²SCAN is typically 20 to 30% too narrow, by our tests.", "With spin–orbit coupling a gap in r²SCAN is usually too narrow, so it needn't be nearer the real one than the gap without."], "structure": {"cell": {"a": 6.793, "b": 7.267, "c": 7.432, "alpha": 83.64, "beta": 79.53, "gamma": 82.07}, "sites": [["Li", "2i", 0.04, 0.1739, 0.1724], ["Pb", "2i", 0.4754, 0.7699, 0.8476], ["P", "2i", 0.0857, 0.6132, 0.2163], ["P", "2i", 0.2664, 0.842, 0.4395], ["P", "2i", 0.3489, 0.2808, 0.7719], ["O", "2i", 0.1262, 0.7464, 0.0491], ["O", "2i", 0.1415, 0.4098, 0.2027], ["O", "2i", 0.1494, 0.3517, 0.6924], ["O", "2i", 0.18, 0.6675, 0.3829], ["O", "2i", 0.2047, 0.8498, 0.6417], ["O", "2i", 0.233, 0.0095, 0.3103], ["O", "2i", 0.3243, 0.1138, 0.908], ["O", "2i", 0.4332, 0.4334, 0.8417], ["O", "2i", 0.4922, 0.2255, 0.5839]], "relaxed_in": "r²SCAN", "starting_structure": "a measured one from the Crystallography Open Database"}, "values": {"formation_energy_with_its_atom_put_in_its_element_eV": 10.08, "the_same_with_no_atom_moved_eV": 15.72, "element_as": "black P (space group Cmce; measured enthalpies usually start from red P or else from white P, which lies higher)", "change_of_net_moment_muB": 1.0}, "ground_state": {"method": "r²SCAN", "program": "dft", "energy_above_hull_meV_per_atom": 1, "magnetic_order": "none"}, "notes_on_the_results": {"notes": ["Of the sites that DFT relaxed, the cheapest is P2.", "Relaxing moves the nearest atoms: 4 O by between 0.53 Å inwards and 0.28 Å outwards. That counts only the distance from the site, and the whole move is up to 1.20 Å. The distances that shorten by 0.4 Å or more, to under 3.6 Å, are 1 O–O from 2.59 to 1.20 Å, 1 Li–O from 2.52 to 2.03 Å, 1 O–Pb from 3.17 to 2.46 Å, 1 Li–P from 3.40 to 2.98 Å, 1 O–O from 2.55 to 1.70 Å, 1 O–P from 3.36 to 2.67 Å and 6 more, which may include new bonds.", "The crystal's gap in r²SCAN is 5.24 eV, and the vacancy leaves 2.0 empty states in it, about 2.0 eV above the valence band, and 1.0 empty states in it, about 2.4 eV above the valence band.", "One Pb lies 7.6 Å away, about as far as the supercell reaches, yet its bond to one O, which is 6.2 Å from the defect, goes from 2.72 to 2.62 Å. So the distortion may be that of the defect and its copies together, and a lone one's may differ. A learned potential (PET-OMat) gave DFT its first guesses. It also pushed the atoms around this vacancy to look for other minima, and the lowest that it reached in that way led DFT to a higher form. From the undistorted crystal, DFT reached the same energy. 20 further starting structures for DFT, on two of the sites, had a new bond or two between the vacancy's anions, or one anion moved into the empty site. Those gave no clearly lower form. Also relaxed: P2 from a pushed guess, 0.03 eV higher (its largest move is O's 1.54 Å and its shortest new contact is O–O at 1.19 Å); P2 from a starting structure with bonded anions, 0.31 eV higher (its largest move is Li's 1.63 Å and its shortest new contact is O–O at 1.20 Å); P1 from a starting structure with bonded anions, 0.53 eV higher (its largest move is O's 1.80 Å, its shortest new contact is O–O at 1.20 Å and its highest filled level lies about 0.6 eV above the valence band); P1 from its first guess, 0.57 eV higher; P1 from a starting structure with bonded anions, 0.69 eV higher; P1 from a pushed guess, 0.72 eV higher; P2 from a starting structure with an anion in the empty site, 1.48 eV higher; P2 from a starting structure with bonded anions, 1.95 eV higher; P1 from a starting structure with bonded anions, 2.13 eV higher; P2 from a starting structure with an anion in the empty site, 2.22 eV higher; P1 from a starting structure with bonded anions, 2.54 eV higher; P2 from a starting structure with bonded anions, 2.56 eV higher; and 4 more. A further site was relaxed only with that potential, which puts P3 higher, though it can misrank them."]}, "run_times": {"this_property": ["The learned potential PET-OMat, relaxations of a supercell with a vacancy (111 atoms, 3 defect positions): 7.3 min on 16 vCPUs (AMD EPYC).", "r²SCAN relaxation in a fixed cell, 53 runs (8 k-points): from 56 s (112 atoms, 8 steps) to 6.2 min (111 atoms, spin-polarised, 31 steps) on 16 vCPUs, summing to 2.4 h.", "r²SCAN single point, 58 runs: from 7 s (28 atoms, 32 k-points) to 2.0 min (111 atoms, 18 k-points, spin-polarised) on 16 vCPUs, summing to 48 min.", "Together these used 53 vCPU-hours.", "Its runs, timed or not, include those on the perfect crystal, but not any shared ones behind its element's energy."]}}